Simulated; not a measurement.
{"formula": "CsNa(NH2)2", "space_group": "P3_221", "property": "spin–orbit splittings at the band edges", "method": {"name": "r²SCAN with spin–orbit coupling", "program": "dft", "known_error": "In our tests on 11 semiconductors with no atom heavier than tellurium, r²SCAN's split-off energies were typically 5% under the measured ones (in Carrier and Wei, arXiv:cond-mat/0403409), while its gaps are usually too narrow, and its spin splittings have had only one test against measurement (Sakano et al., arXiv:1205.3005)."}, "notes": ["The bands, and so the gap, were made self-consistent with spin–orbit coupling, with no atom moved.", "The remaining notes are on the crystal's structure and ground state.", "The gap in r²SCAN is typically 20 to 30% too narrow, by our tests."], "caution": "The crystal's structure or ground state is in some doubt; see the notes after the results.", "structure": {"cell": {"a": 6.57, "c": 9.156}, "sites": [["Cs", "3a", 0.4813, 0, "2/3"], ["Na", "3b", 0.9725, 0, "1/6"], ["N", "6c", 0.1006, 0.7853, 0.0273], ["H", "6c", 0.0801, 0.6425, 0.9704], ["H", "6c", 0.1364, 0.4084, 0.727]], "relaxed_in": "r²SCAN", "starting_structure": "a guess, made by putting other elements into another crystal's structure, and relaxing or resizing it with learned potentials"}, "values": {"r²SCAN_gap_without_the_coupling_eV": 2.51, "r²SCAN_gap_with_the_coupling_eV": 2.52, "valence_top_at": "K", "conduction_bottom_at": "Γ", "valence_spin_splitting_meV": 0, "conduction_spin_splitting_meV": 0, "conduction_spin_splitting_coefficient_α_eV_Å": "under 0.05"}, "ground_state": {"method": "r²SCAN", "program": "dft", "energy_above_hull_meV_per_atom": 0, "magnetic_order": "none"}, "notes_on_the_results": {"notes": ["Without the coupling, the valence edge at K has three levels within 138 meV. With it, the second pair of levels there lies 126 meV lower than the first, and the third 141 meV lower. The closest fit to one threefold level has a split-off energy of 14 meV. That doesn't count as a value, since unrelated levels can fit so small an energy by chance.", "Without the coupling, the conduction edge isn't a threefold level that lies clear of the other bands, so it gets no split-off energy.", "Spins at the valence edge: the band's two branches lie within 1 meV of each other. The edge is a valley away from the k-points at which time reversal makes them meet, so it has no linear coefficient.", "Spins at the conduction edge: the band's two branches lie within 1 meV of each other. Near Γ they have no splitting that is linear in k, or one with a coefficient under 0.05 eV Å.", "The remaining notes are on the crystal's structure and ground state.", "The crystal's relaxation moved far from the starting structure."]}, "run_times": {"this_property": ["r²SCAN+SOC single point with band energies (24 atoms, 36 k-points, with a search for the band edges over many further k-points): 21 s on 16 vCPUs (AMD EPYC)."]}}